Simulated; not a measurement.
{"formula": "Sr(N3)2", "space_group": "Fddd", "property": "relaxed structure and ground state", "method": {"name": "HSEsol", "program": "dft", "in_general": "The crystal is relaxed with density functional theory in a plane-wave PAW code, using HSEsol, a hybrid of PBEsol with a quarter of exact exchange at short range, with spin. DFT starts from a learned potential's guess (PET-MAD or PET-OMat) where that lies near the starting structure, and from the starting structure too where the guess goes far. A few collinear magnetic orders are tried wherever a moment survives, and the relaxation keeps the starting symmetry unless such an order lowers it. All this is at 0 K, for perfectly ordered crystals, without zero-point energy, spin–orbit coupling, a Hubbard U or long-range dispersion forces. Here r²SCAN relaxes each crystal first and searches its magnetic orders. HSEsol then relaxes it again on a coarser k-mesh, and its energy is corrected to the usual mesh by the change that r²SCAN shows between the two. In HSE06, where we tested it, that leaves an error of about 2 meV per atom in an insulator, and up to 20 in a metal. Where both functionals give a crystal no moments and a gap of over 0.15 eV, and r²SCAN shows that the coarser mesh displaces its structure, that is corrected in the same way.", "caveats": ["HSEsol keeps HSE06's screening length, which HSE06's authors chose partly by its agreement with 13 solids' measured band gaps, and this crystal may have been among them."]}, "values": {"volume_Å3_per_atom": 14.54, "density_g_per_cm3": 2.8, "formation_energy_eV_per_atom": -0.182, "band_gap_eV": 4.94, "least_direct_gap_eV": 4.98, "magnetic_order": "none"}, "structure": {"origin_choice": 2, "cell": {"a": 6.061, "b": 11.463, "c": 11.724}, "sites": [["Sr", "8a", 0.125, 0.125, 0.125], ["N", "16g", 0.125, 0.125, 0.5001], ["N", "32h", 0.021, 0.3095, 0.9987]], "relaxed_in": "HSEsol", "starting_structure": "a measured one from the Crystallography Open Database", "before_relaxation": {"space_group": "Fddd", "origin_choice": 2, "cell": {"a": 6.12, "b": 11.546, "c": 11.826}, "sites": [["Sr", "8a", 0.125, 0.125, 0.125], ["N", "16g", 0.125, 0.125, 0.4996], ["N", "32h", 0.0222, 0.3099, 0.9991]]}}, "measured": ["Measured at an unlisted temperature: a = 6.120 Å, b = 11.546 Å and c = 11.826 Å (Reckeweg and Simon, Zeitschrift für Naturforschung B 58, 1097, 2003; COD 7222771). The relaxed volume is 2.5% smaller. In the measured cell, the relaxed fractional coordinates put every atom within 0.01 Å of its measured place."], "notes_on_the_results": {"notes": ["Relaxed Sr(N₃)₂: space group Fddd, 14 atoms in the primitive cell, 14.54 Å³ per atom, 2.80 g/cm³", "Neighbours: Sr has 8 N (4 at 2.66 and 4 at 2.70 Å) [SrN₈ square antiprism; 4 more N at 3.37 Å]. N1 has 2 N at 1.16 Å (179° apart). N2 has 1 N at 1.16 Å and 2 Sr at 2.66 and 2.70 Å.", "Formation energy: −0.182 eV per atom, from fcc Sr (space group Fm-3m, ferromagnetic in the lowest state that our search found in HSEsol, unlike the real metal) and N₂ molecules.", "Magnetism: no moments.", "r²SCAN had relaxed the crystal to 14.91 Å³ per atom.", "Band gap (HSEsol): 4.94 eV, indirect, from the zone-boundary point k = (0.5, 0.5, 0.5) to Γ. The least direct gap is 4.98 eV, at Γ. On this structure r²SCAN's gap is 4.17 eV, and its least direct gap is 4.21 eV. Here k is in the reciprocal axes of the conventional cell."]}, "run_times": {"this_calculation": ["r²SCAN single point, 4 runs (14 atoms): from 8 s to 20 s (both of those: 6×6×6 k-mesh) on 4 vCPUs (AMD EPYC), summing to 47 s.", "r²SCAN relaxation (14 atoms, 45 k-points, 6 steps): 31 s on 4 vCPUs (AMD EPYC).", "HSEsol relaxation (14 atoms, 3×3×3 k-mesh, 6 steps): 70 s on 16 vCPUs (AMD EPYC).", "r²SCAN single point with band energies, 2 runs (14 atoms, 45 k-points): 10 s (bands at 11 k-points) and 19 s (bands at 57 k-points) on 4 vCPUs (AMD EPYC).", "HSEsol single point with band energies (14 atoms, 3×3×3 k-mesh, bands at 5 k-points): 76 s on 16 vCPUs (Intel Xeon).", "Together these used 46 vCPU-minutes."]}}